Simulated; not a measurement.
{"formula": "V2MnAl", "space_group": "Immm", "property": "electric field gradients and quadrupole couplings", "method": {"name": "r²SCAN", "program": "dft", "known_error": "In our tests on 74 crystals, none a known magnet or with a U, 83 quadrupole couplings lay typically 10% from the measured ones, but small ones can be far off, and in four salts with nearly degenerate d orbitals Fe's Mössbauer splittings were mostly 1.6 to 3 times too large."}, "notes": ["The gradients are for atoms at rest. Vzz is the tensor's principal value of largest size. A coupling is the size of eQVzz/h, for the isotope's tabulated quadrupole moment Q (Stone, IAEA, INDC(NDS)-0833, 2021).", "The gradients are those of the magnetic state, whose order, uneven filling of the orbitals or slight distortion can give a site a gradient or an asymmetry that the structure's symmetry forbids. Where it makes a site's atoms differ, the largest is given. An NQR line leaves out the hyperfine field of that order, which would split it.", "The remaining notes are on the crystal's structure and ground state.", "r²SCAN can give a metal moments that are too large, or that the real one lacks, and can choose the wrong order."], "caution": "Some of these results are doubtful; see the notes after them.", "values": {"sites": {"V": {"Vzz_1e21_V_per_m2": -1.46, "asymmetry": 0.93, "isotope": "51V", "quadrupole_coupling_size_MHz": 1.84, "highest_NQR_line_MHz": 0.358}, "Mn": {"Vzz_1e21_V_per_m2": -3.74, "asymmetry": 0.31, "isotope": "55Mn", "quadrupole_coupling_size_MHz": 29.8, "highest_NQR_line_MHz": 8.78}, "Al": {"Vzz_1e21_V_per_m2": 1.28, "asymmetry": 0.22, "Vzz_axis": "along a", "isotope": "27Al", "quadrupole_coupling_size_MHz": 4.53, "highest_NQR_line_MHz": 1.34}}}, "structure": {"cell": {"a": 3.06, "b": 4.208, "c": 8.484}, "sites": [["V", "4i", 0, 0, 0.2386], ["Mn", "2b", 0, 0.5, 0.5], ["Al", "2d", 0.5, 0, 0.5]], "relaxed_in": "r²SCAN", "starting_structure": "a calculated one from the Alexandria database"}, "ground_state": {"method": "r²SCAN", "program": "dft", "energy_above_hull_meV_per_atom": 53, "magnetic_order": "antiferromagnetic"}, "notes_on_the_results": {"notes": ["By Löwdin's projections, Al's p orbital along the axis of Vzz holds 0.82 electrons, and the two across it 0.97 each on average. These counts move charge from anions to cations, so they compare only between sites with like neighbours, and to about 0.03 electron. In our tests an imbalance of under 0.2 electron followed the gradient poorly.", "At V and Mn, a coarser mesh of k-points may change the gradient by up to a quarter, or by 0.04 × 10²¹ V/m² where it is small.", "Where the asymmetry is near 1, Vzz's sign and axis say little."]}, "run_times": {"this_property": ["r²SCAN single point with electric field gradients, 2 runs (8 atoms, spin-polarised): 28 s (1,650 k-points) and 52 s (3,528 k-points) on 16 vCPUs (AMD EPYC).", "r²SCAN single point (8 atoms, 800 k-points, spin-polarised): 18 s on 16 vCPUs (AMD EPYC).", "Together these used 26 vCPU-minutes."]}}